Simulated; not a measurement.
{"formula": "Sc3AlO6", "space_group": "R-3", "property": "Seebeck coefficient against doping and temperature", "of": {"carriers": "electrons"}, "method": {"name": "Boltzmann equation at a constant relaxation time, on r²SCAN's bands with spin–orbit coupling", "program": "The DFT code and BoltzTraP2 26.3.1"}, "notes": ["BoltzTraP2 interpolated the bands from 192 k-points that symmetry leaves distinct, and misses further points near the edges by about 1 meV.", "Each mass is that of one parabolic band with as many electrons and the same conductivity or Seebeck coefficient.", "The values without an axis are for grains of all orientations side by side.", "While one sign of carrier conducts, the coefficient depends on how the relaxation time changes with energy, and not on its length. The second set of values has scattering in proportion to the density of states, which in doped crystals missed measurements by more, nearly always falling short, and sometimes had the wrong sign.", "Doping only moves the Fermi level in the static crystal's bands, which is crude at 10²¹ per cm³. Phonon drag and polarons are left out, and whether the crystal can be so doped or so heated isn't calculated.", "The remaining notes are on the crystal's structure and ground state.", "The gap in r²SCAN is typically 20 to 30% too narrow, by our tests."], "caution": "Some of these results are doubtful; see the notes after them.", "values": {"net_doping_per_cm3": [1e+18, 1e+19, 1e+20, 1e+21], "seebeck_coefficient_microvolt_per_K": {"300 K": [-662, -464, -274, -134], "600 K": [-787, -589, -393, -209], "900 K": [-839, -640, -442, -249]}, "seebeck_coefficient_with_scattering_by_density_of_states_microvolt_per_K": {"300 K": [-574, -376, -185, -40], "600 K": [-693, -495, -300, -129], "900 K": [-773, -575, -379, -197]}, "seebeck_coefficient_by_axis_microvolt_per_K": {"a": {"300 K": [-669, -471, -283, -152], "600 K": [-805, -606, -410, -226], "900 K": [-852, -653, -455, -260]}, "c": {"300 K": [-654, -456, -265, -112], "600 K": [-762, -563, -367, -182], "900 K": [-815, -617, -419, -227]}}, "conductivity_over_relaxation_time_1e18_per_ohm_m_s": {"300 K": [0.0083, 0.083, 0.81, 6.7], "600 K": [0.0061, 0.061, 0.6, 5.5], "900 K": [0.005, 0.05, 0.5, 4.7]}, "conductivity_over_relaxation_time_by_axis_1e18_per_ohm_m_s": {"a": {"300 K": [0.0066, 0.066, 0.64, 5.6], "600 K": [0.0055, 0.055, 0.54, 5.2], "900 K": [0.0048, 0.048, 0.48, 4.7]}, "c": {"300 K": [0.012, 0.12, 1.1, 8.8], "600 K": [0.0074, 0.074, 0.73, 6.3], "900 K": [0.0054, 0.054, 0.54, 4.9]}}, "fermi_level_above_the_conduction_band_bottom_eV": {"300 K": [-0.13, -0.07, -0.01, 0.08], "600 K": [-0.34, -0.22, -0.1, 0.04], "900 K": [-0.57, -0.39, -0.21, -0.02]}, "conductivity_mass_in_electron_masses": {"300 K": [3.4, 3.4, 3.5, 4.2], "600 K": [4.6, 4.6, 4.7, 5.1], "900 K": [5.6, 5.6, 5.7, 5.9]}, "seebeck_mass_in_electron_masses": {"300 K": [3.7, 3.7, 3.8, 5.2], "600 K": [4.9, 4.9, 4.9, 5.2], "900 K": [4.8, 4.8, 4.8, 4.8]}, "highest_power_factor_over_relaxation_time_1e10_W_per_m_K2_s": {"300 K": 12, "600 K": 24, "900 K": 29}, "doping_at_that_power_factor_per_cm3": {"300 K": 1e+21, "600 K": 1e+21, "900 K": 1e+21}, "seebeck_coefficient_at_that_power_factor_microvolt_per_K": {"300 K": -134, "600 K": -209, "900 K": -249}, "gap_of_these_bands_eV": 4.98}, "structure": {"cell": {"a": 8.681, "c": 10.098}, "sites": [["Sc", "18f", 0.0423, 0.2679, 0.205], ["Al", "3a", 0, 0, 0], ["Al", "3b", 0, 0, 0.5], ["O", "18f", 0.0269, 0.1846, 0.8843], ["O", "18f", 0.0263, 0.202, 0.4011]], "relaxed_in": "r²SCAN", "starting_structure": "a calculated one from the Alexandria database"}, "ground_state": {"method": "r²SCAN", "program": "dft", "energy_above_hull_meV_per_atom": 0, "magnetic_order": "none"}, "notes_on_the_results": {"notes": ["The bands have a gap of 4.98 eV, against a gap of 4.98 eV without spin–orbit coupling.", "Within 0.3 eV of their bottom, the conduction bands have minima at Γ (one valley), at a point near k = (0.45, −0.18, 0.18) (6 valleys, 0.18 eV higher) and at Γ (one valley, 0.23 eV higher). Here k is in the reciprocal axes of the conventional cell. Valleys with a barrier of under 15 meV between them count as one.", "The highest power factor is sought among the dopings of 10¹⁷ to 10²¹ per cm³ that give the coefficient the carriers' own sign, and leave the Fermi level within 0.5 eV of the gap. At 300, 600 and 900 K it is still rising at one of those limits."], "on_the_method": {"known_error": "In our only tests with gaps over 1 eV in r²SCAN, on three oxides and TiCoSb, whose gaps reach 2.2 eV, it fell short of all 14 measured coefficients, typically by a third."}}, "run_times": {"this_property": ["r²SCAN+SOC single point with band energies, 2 runs (20 atoms, 54 k-points): 22 s (bands at 35 k-points) and 64 s (bands at 193 k-points) on 16 vCPUs (AMD EPYC).", "BoltzTraP2, band interpolation and Boltzmann transport (20 atoms, 22 bands, 192 irreducible k-points): 8 s on 4 vCPUs (AMD EPYC).", "BoltzTraP2, band interpolation and search for valleys (20 atoms, 22 bands, 192 irreducible k-points): 3 s on 4 vCPUs (AMD EPYC).", "Together these used 24 vCPU-minutes."]}}